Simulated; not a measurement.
{"formula": "Zn2SiO4", "space_group": "Pnma", "property": "point defect", "of": {"defect": "interstitial Zn"}, "method": {"name": "r²SCAN supercell at one k-point, searched from several starting structures in PBEsol, relaxed in VASP, given its energies by single points in our DFT code, corrected for its size, and set against HSE06's band edges", "program": "VASP 6.6.1 for the supercells' structures, with our DFT code for their energies, our DFT code for the band edges and the permittivity, and pydefect 0.10.1 for the correction", "known_error": "This sort of defect wasn't checked systematically, but donors' levels deeper than 0.1 eV were 0.4 eV from measured ones on average, and anion vacancies' 0.6 eV; formation energies were 0.5 eV off for Schottky and Frenkel pairs, nearly all in halides, and a like calculation of neutral oxygen vacancies was 0.8 eV off. All those tests but the oxygen vacancies' had VASP's energies for the supercells, and not our DFT code's. The cells weren't relaxed again in our DFT code, which would usually change the energies only slightly."}, "notes": ["Charges from +2 to 0 were calculated, in a supercell of 112 atoms whose images lie 12.1 Å apart. There, at one mean-value k-point, away from Γ, VASP relaxed six defect structures with PBEsol, and then, with r²SCAN, the best at each charge that the defect held. A relaxation stops, often at its first step in the second functional, once it is predicted to gain under 4 meV more in the first or 8 meV in the second, and that gain is counted. One that runs out of steps may have up to 50 meV left. The size correction (after Kumagai and Oba) uses a static permittivity of 6.2 to 6.8 by axis.", "Only its likeliest places were calculated, so a lower one may have been missed. Only the nearest neighbours are listed, so longer bonds may be left out. HSE06 often makes so wide a gap too narrow, by a few tenths of an eV or, in the widest, by over 2 eV, so levels may lie further from one edge or both than is given, and one just inside the true gap may be missed. The edges' error also passes into the formation energies of charged states, and of those with a shallow or localised carrier.", "The remaining notes are on the crystal's structure and ground state.", "The measured crystal that matches it was made under high pressure, and may be only metastable at normal pressure.", "A real form can lie above another if it is made at high pressure or temperature. DFT can also misrank two forms, as r²SCAN puts rutile above anatase, and hcp Co above bcc.", "The gap in r²SCAN is typically 20 to 30% too narrow, by our tests."], "caution": "Some of these results are doubtful; see the notes after them.", "values": {"host_band_gap_eV": 4.71, "stable_charges": [2, 1], "further_charges_may_be_stable": true, "transition_levels": [{"charges": "+2/+1", "above_valence_band_eV": null, "below_conduction_band_eV": null}], "formation_energy_with_fermi_level_at_valence_band_top_eV": {"+2": -5.4, "+1": null}, "formation_energy_with_fermi_level_in_mid_gap_eV": -0.7, "growth_for_these_energies": {"favours_the_defect": "most", "chemical_potentials_from_elements_at_0_K_eV": {"Zn": 0.0}, "in_equilibrium_with": ["elemental Zn"]}, "opposite_growth": {"chemical_potentials_from_elements_at_0_K_eV": {"Zn": -2.24}, "in_equilibrium_with": ["O₂ gas at 1000 K and 1 bar", "solid SiO₂ from the Materials Project"], "adds_to_formation_energy_eV": 2.24}, "unpaired_electrons": {"+2": 0, "+1": 1}}, "structure": {"cell": {"a": 10.279, "b": 6.657, "c": 5.064}, "sites": [["Zn", "8d", 0.156, 0.0004, 0.1755], ["Si", "4c", 0.4079, 0.25, 0.1767], ["O", "4c", 0.0606, 0.25, 0.2383], ["O", "4c", 0.3878, 0.25, 0.8567], ["O", "8d", 0.1629, 0.5497, 0.795]], "relaxed_in": "r²SCAN", "starting_structure": "a measured one from the Crystallography Open Database"}, "ground_state": {"method": "r²SCAN", "program": "our DFT code", "energy_above_hull_meV_per_atom": 14, "magnetic_order": "none"}, "notes_on_the_results": {"notes": ["Aligned by the mean electrostatic potential, HSE06's valence-band top lies 0.92 eV below r²SCAN's, and its conduction-band bottom 0.41 eV above r²SCAN's, whose gap is 3.37 eV with the supercell's settings. Unless it is said below, a deep level stays put while those edges move, so its depth changes by that edge's shift.", "The formation energies and levels are from single points in our DFT code with r²SCAN, at the same k-point, on the structures that VASP relaxed: the perfect cell's and the defect's at charges of +2, +1 and 0, and also as the trapped electron distorts it. The elements' energies are our DFT code's too, as the chemical potentials are. The structures, the spins, the orbitals that decide which states count, the band masses and the relaxation that follows a capture are VASP's. So are r²SCAN's own gap and band edges above.", "It isn't known whether the defect can turn negative.", "At a charge of +2, it has 5 O at 1.97 to 2.31 Å. At a charge of +1 the defect has the localised electron. 32% of its orbital is on one Zn, with 17% in all on two O nearby. The Zn's 5 bonds to O, of 1.97 to 2.31 Å, lengthen by between 0.09 and 0.22 Å.", "The following capture's numbers are only for information, and aren't settled, since the energy of one of its two charges isn't. At a charge of +1 the defect can capture a hole from the valence-band top, which frees 3.62 eV. The atoms then move, by 2.4 amu^½ Å in mass-weighted distance, and give 0.97 eV to phonons, so the emission peaks at 2.66 eV. Of that relaxation, 0.31 eV is the correction for the cell's size, mostly for the ions' polarisation beyond it. The motion and its forces are only those within the cell. By the forces that set off that motion, the phonons' mean energy is 57 meV, and so the Huang–Rhys factor is 17. That makes the band 0.55 eV wide at half its height in the cold, and 0.62 eV at 300 K. The two states' parabolas cross 1.8 eV up, which is the classical barrier to capture without light. Any error in HSE06's gap passes into these energies.", "These further numbers aren't settled. A state at a charge of 0 isn't counted, since this method can't put a further, loosely held electron on the same footing as the trapped first one. If it is counted, then by r²SCAN's own states, at +2, +1 and 0, without the trapped one, (+1/0) lies 0.05 eV below the conduction-band bottom. A carrier in a wide orbital is counted from its band edge there, and moves with it from r²SCAN to HSE06. The energy of so spread an electron depends on the cell. At its one k-point, the perfect crystal's lowest empty level lies 0.45 eV above the conduction-band bottom.", "At a charge of +1 the electron is loosely trapped. In our tests such ones came out up to 1.1 eV deeper than in HSE06, so that charge's energy and levels aren't settled. Whether a charge more negative than +1 is stable isn't known, since that turns on an energy that this method can't give.", "These numbers aren't settled, and are only for information. With the Fermi level at the valence-band top, the formation energy came out at −1.78 eV at a charge of +1 and 2.81 eV or less at 0. A bound isn't a run's energy, but that of the next charge with a weakly bound carrier added. A localised carrier's energy is from an orbital of the distorted cell without it, and moves with its band edge from r²SCAN to HSE06. Counted from the valence-band top, the runs put the level (+2/+1) at 3.62 eV.", "O₂ is taken as no richer than at 1000 K and 1 bar, and all else is at 0 K. With the Fermi level less than 2.70 eV above the valence-band top its energy is below zero, so it would form until it had pushed the Fermi level back.", "The remaining notes are on the crystal's structure and ground state.", "The crystal lies 14 meV per atom above another structure of this formula, a measured one (COD 9007627) in space group R-3."]}, "run_times": {"this_property": ["Our DFT code, r²SCAN single point, 6 runs: from 15 s (28 atoms, 36 k-points) to 3.0 min (113 atoms, 1 k-point, spin-polarised, charged cell) on 4 vCPUs, summing to 9.8 min.", "Our DFT code, HSE06 single point (28 atoms, 18 k-points): 49 s on 16 vCPUs (AMD EPYC).", "Our DFT code, r²SCAN single point with band energies, 2 runs (28 atoms, 64 k-points): 20 s (bands at 4 k-points) and 55 s (bands at 14 k-points) on 4 vCPUs.", "Our DFT code, r²SCAN DFPT Γ-point phonons, permittivity and Born charges with their ground state (28 atoms, 36 k-points, further k-points of its own for the field's response): 82 s on 16 vCPUs (AMD EPYC).", "pydefect, finite-size charge corrections, 10 runs: 2 to 5 s each on 4 vCPUs (AMD EPYC), summing to 31 s.", "Its runs, timed or not, include those on the perfect crystal, and any on an element, but not those behind its hull of competing phases."]}}